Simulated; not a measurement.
{"film": "amorphous Ga–Zn oxide (Ga:Zn = 1:2)", "defect": "one or two trapped holes", "series": "Trapped holes in amorphous Ga–Zn oxide (Ga:Zn = 1:2), from site to site", "method": "Plane-wave PAW DFT in our DFT code, at the one k-point (¼, ¼, ¼) and at the film's own fixed lattice. r²SCAN found the structures, with the middle of a smooth cutoff at 330 eV in the searches and then at 540 eV. HSE06, DD-PBE0 and HISS are single points at those structures, at 510 eV. DD-PBE0 has 1/ε∞ = 0.302 of exact exchange, by the film's calculated ε∞, and HISS is a double range-separated hybrid. An even number of electrons was relaxed without spin, and then tested for a lower magnetic state in r²SCAN, but not in the hybrids. \"HSE06, relaxed\" is no single point, but has each structure converged again in HSE06. At each charge DFT relaxed starting structures about the site. Where a first round of those gave a form of the wanted sort, with an even number of electrons, a learned potential proposed more. The lowest form of that sort was taken, which needn't be the lowest in the cell. Where hops were searched, it then settled, step by step, into any lower minimum that it reaches with its charge kept, either over less than 0.2 eV or, if that minimum is no hop away, by a way no higher than its lowest hop. The film wasn't annealed about it. No atom comes or goes, and charge 0 is the perfect film. At +2 two O are bonded, as a peroxide. The first starts lay within about 3.5 Å of the chosen O, and were followed wherever they relaxed to. At +1 one hole is trapped, within 4.2 Å of the chosen O, and may lie on other atoms. A single hole counts as trapped if two atoms have at least 0.45 of its spin in r²SCAN, by Hirshfeld's moments. r²SCAN tends to spread a hole, and to distort the film too little about it. It may find none where a hybrid would, and the hybrids' single points may bind one too weakly. That, or a missed form, would make the correlation energy U too low. So a hole was also relaxed in HSE06 directly, with the metals pushed back from one O near the defect, and the spin set there. It began from r²SCAN's lowest minimum, or from the form with no hole, and r²SCAN's starts may include its result. In \"HSE06, relaxed\", levels and comparisons between sites take the lower of the two forms, unless that hole went over 4.2 Å away. Where it's over 0.1 eV the lower, those comparisons leave out the other methods' values that involve this charge, as a film's means always do. They leave out those values in every method where HSE06's hole didn't stay at the defect, and r²SCAN's lies over 0.2 eV above one that spread or went elsewhere. A formation energy has the Fermi level at the same method's conduction edge and has Kumagai and Oba's correction for a charge's images. A level (q/q′) is the Fermi level at which those charges' lowest forms tie. Unless they say otherwise, levels are counted from the same method's conduction edge in the perfect cell, with its atoms at rest, so a positive one is in the band. The valence edge is that cell's highest filled level, and a level under it means that the holes would rather be in the band. Two charges' forms may lie at different places, and what is calculated from both then includes the energy of that move. The edges are from a 2×2×2 mesh through Γ. Electrons that spread over more than a quarter of the atoms are the band's, and give no value. Atoms' charges and spins, lengths and harmonic wavenumbers are r²SCAN's, the last with all but the defect's own atoms held. A free energy adds the ideal gases, those atoms' modes and an O₂'s spin states, less the chosen O's three modes for each O of the film that those atoms include or replace, and no other change in the film's vibrations or edges. To see whether the glass itself had relaxed, each of r²SCAN's forms was undone and relaxed, which can miss a gain. A form one hop away wasn't, and may include one. It's the end of a hop that was recorded, and others may end lower. In, Ga and Zn count as bonded to O, F or N within 2.65, 2.35 and 2.5 Å, and to Cl within 0.35 more. Two anions are bonded within 2.1 Å, or 2.3 with Cl. A metal's count of O leaves out an added O₂. Its bond to O is broken or made if it passes that length by 0.15 Å on both sides. Coordinates are in Å from the middle of the defect's anions, or from the O that has most of a lone hole, as are a form's distances to the chosen site and to other forms. The film's change leaves out any atom that is added or taken out, with its bonds.", "film's_making": "The film is modelled by 7 cubic, periodic and stoichiometric cells of 156 atoms, with no surface and no hydrogen of their own. A learned potential cooled each from a melt, at 30 K/ps from 1,900 to 700 K, at no pressure. Most compositions were cooled more slowly, but those like this one then tend to crystallise. 1 more of this film's cells was dropped for beginning to crystallise. r²SCAN relaxed the cells to zero pressure, though a cube keeps a shear stress of about 1 GPa, and aged them: it put a vacancy (neutral, and +2) or a proton at each O, or a hydride beside each metal atom, relaxed, undid that and relaxed again, and kept any form that was over 0.04 eV lower with no O–O or metal–metal bond. A wider search can still find lower ones. A sputtered or ALD film isn't made so, and its structure may differ.", "known_errors": "At 30 sites of ten such defects in three compositions, r²SCAN's search was repeated with up to twice the starts and other random shakes. Of their 55 forms, 51 kept their energy within 0.05 eV. The other four differed by 0.3 to 0.5 eV (20 to 35% of r²SCAN's mean gap), two each way, so a search can miss a lower form. In cells four times as large, relaxed again in r²SCAN at the lower cutoff and with no new search, 55 formation energies moved by 0.13 eV, and 39 levels by 0.12 (root mean squares; both about 9% of that gap). Those of charged added O, of two holes and of two trapped electrons moved by up to 0.5. One lone hole spread further there. At the same structures, 16 r²SCAN levels differed in VASP by 0.04 eV, and 47 formation energies by 0.08 (root mean squares; 3 and 6% of that gap). From each method's conduction edge, 27 two-electron levels of added O, and of N, F or Cl in an O's place, lay on average 0.60 eV higher in r²SCAN than in the RPA with G₀W₀'s edge, and 0.42 higher in HSE06 (20 and 14% of G₀W₀'s gap). DD-PBE0's and HISS's differed from the RPA's by 2 and 4% of it (root mean squares).", "lab_check": "No energy or level of this defect in an amorphous film was compared with a measurement, so those and their trends with composition are unchecked. We found no sound measured energy of a peroxide of In, Ga or Zn. In crystals, the enthalpies of making Li₂O₂, SrO₂ and BaO₂ from their metals' oxides and O₂ were compared with measured ones, at 298 K and with r²SCAN's harmonic modes. HSE06's were too high by 0.29 eV for each added O (a root mean square; 49% of their size), which misses our bar of 0.2 eV, DD-PBE0's by 49%, HISS's by 41% and r²SCAN's by 27%. HSE06's changes between metals were off by 17% of the measured changes, within our bar of 50%. In crystalline β-Ga₂O₃ a spin resonance is put down to a hole that traps itself on one O, though that is disputed. r²SCAN's search found none there, which is a miss. HSE06's direct relaxation was added after that, and so doesn't count, but traps one, with its level 0.14 eV (3% of the gap) over the valence edge. HSE06's gap of amorphous InGaZnO₄ is 21% under measured ones, and DD-PBE0's and HISS's are 8 to 9% over.", "cell": {"atoms": "Ga24 Zn48 O84", "side_Å": 12.54, "film's_density_g/cm³": 5.14}, "site": "cell 6, site 81, an O that was chosen for having the largest share of its cell's highest filled level in r²SCAN", "that_O_in_the_perfect_film": {"its_metals_(and_how_many_O_each_has)": "Zn at 1.89 Å (4 O), Zn at 1.94 Å (4 O), Zn at 1.96 Å (4 O), Zn at 1.97 Å (4 O)", "Bader_charge_e": -1.27, "electron's_potential_energy_over_the_mean_at_O_eV": 0.26, "atoms_within_3.5_Å_of_it_xyz": "O 0.00 0.00 0.00; Zn 1.87 0.25 -0.15; Zn -1.34 1.28 0.58; Zn 0.24 -1.51 1.22; Zn -1.30 -0.77 -1.26; O 1.79 -1.82 -0.04; O -2.71 -0.11 0.06; O -1.10 2.63 -0.76; O 1.96 1.58 1.59; O -1.09 0.40 -2.86; O -0.97 2.14 2.24; O -1.34 -2.31 2.08; O -1.61 -2.59 -1.51; O 1.24 -1.36 2.87"}, "cell's_gap_eV": {"r²SCAN": 1.54, "HSE06": 2.76, "DD-PBE0": 3.98, "HISS": 3.66, "HSE06, relaxed": 2.77}, "calculated_static_permittivity_in_the_correction": 10.6, "charges": [{"charge": "+2", "starting_structures": "46, of which 6 shared their charge with a band, or had no bond to hold it", "it_is": "a peroxide ion", "bonds": ["O–O at 1.515 Å"], "its_anions": [{"atom": "O", "its_metals_(and_how_many_O_each_has)": "Zn at 2.03 Å (4 O), Zn at 2.04 Å (4 O), Zn at 2.19 Å (4 O)", "Bader_charge_e": -0.7}, {"atom": "O", "its_metals_(and_how_many_O_each_has)": "Zn at 2.03 Å (4 O), Zn at 2.04 Å (4 O)", "Bader_charge_e": -0.69}], "from_the_chosen_site_Å": 4.22, "film's_change": {"furthest_move": "O by 1.43 Å", "move_over_0.5_Å": "5 O, 2 Ga and 3 Zn", "bonds_broken": "2 Ga–O and 3 Zn–O", "bonds_made": "1 Ga–O and 3 Zn–O"}, "atoms_within_3.5_Å_xyz": "O 0.09 0.30 -0.69; O -0.09 -0.30 0.69; Zn 1.55 1.60 -0.14; Zn -1.28 1.80 -0.64; Zn -0.06 1.15 2.12; Zn 0.23 -2.30 0.81; O 0.02 2.58 0.68; Zn 0.88 -0.82 -2.40; O 1.55 -2.30 -1.40; O 3.24 0.76 0.38; O -3.08 1.29 -0.41; O 2.19 -2.29 1.30", "its_own_atoms'_wavenumbers_cm⁻¹": [787, 507, 410, 352, 233, 178], "formation_energy_eV": {"r²SCAN": 4.31, "HSE06": 4.91, "DD-PBE0": 5.96, "HISS": 5.81, "HSE06, relaxed": 4.92}, "of_which_the_images'_correction_in_r²SCAN_eV": 0.66}, {"charge": "+1", "starting_structures": "12, of which 11 spread the hole over many atoms and 1 trapped their charge on other atoms", "no_form_in_r²SCAN": "r²SCAN found none here.", "the_hole_as_it_relaxed_in_HSE06_directly,_with_that_method's_lengths_and_spins": {"atoms_with_at_least_0.1_of_the_hole's_spin": [{"atom": "O", "its_metals_(and_how_many_O_each_has)": "Zn at 1.90 Å (4 O), Zn at 1.98 Å (4 O), Zn at 2.04 Å (4 O), Zn at 2.06 Å (4 O)", "spin": 0.36}, {"atom": "O", "its_metals_(and_how_many_O_each_has)": "Zn at 1.94 Å (4 O), Zn at 1.99 Å (4 O), Zn at 2.04 Å (4 O), Zn at 2.12 Å (4 O)", "spin": 0.35, "from_the_first_Å": 2.34}], "from_the_chosen_site_Å": 0.13, "from_the_other_charges'_forms_Å": {"+2": 4.1}, "film's_change": {"furthest_move": "O by 0.22 Å"}, "formation_energy_eV": {"HSE06, relaxed": 2.62}}}], "levels_from_the_conduction_edge_eV": {"(+2/0)": {"r²SCAN": -2.15, "HSE06": -2.46, "DD-PBE0": -2.98, "HISS": -2.9, "HSE06, relaxed": -2.46}, "(+2/+1)": {"HSE06, relaxed": -2.3}, "(+1/0)": {"HSE06, relaxed": -2.62}}, "those_levels_over_the_valence_edge_eV": {"(+2/0)": {"r²SCAN": -0.61, "HSE06": 0.31, "DD-PBE0": 1.0, "HISS": 0.76, "HSE06, relaxed": 0.31}, "(+2/+1)": {"HSE06, relaxed": 0.47}, "(+1/0)": {"HSE06, relaxed": 0.16}}, "correlation_energy_U,_the_second_electron's_level_less_the_first's_eV": {"HSE06, relaxed": -0.32}, "notes": ["In r²SCAN the level (+2/0) is under the valence edge, so that charge's holes would rather be in the band."], "note_on_the_runs": "A run of rough relaxations has up to four, with the time of all and the steps of the longest.", "run_times": ["rough r²SCAN relaxations of a search, in our DFT code, 32 runs (156 atoms): 193 to 2,121 s each on 4 vCPUs (AMD EPYC, Intel Xeon).", "relaxations with a learned potential, and not DFT (156 atoms): 5 s on one shared H100.", "r²SCAN relaxation and single point, in our DFT code, 2 runs (156 atoms): 318 to 351 s each on 8 vCPUs (AMD EPYC, Intel Xeon).", "single points in HSE06, DD-PBE0, HISS, with the search for lower states, in our DFT code, 2 runs (156 atoms): 41 to 45 s each on one H100.", "HSE06 relaxation and single point, in our DFT code, 3 runs (156 atoms): 30 to 56 s each on one H100.", "r²SCAN force constants by finite differences, in our DFT code, 2 runs (156 atoms): 233 to 349 s each on 8 vCPUs (AMD EPYC, Intel Xeon).", "single points in r²SCAN, HSE06, DD-PBE0, HISS, with the search for lower states, in our DFT code (156 atoms): 105 s on one H100.", "single points in HSE06, with the search for lower states, in our DFT code (156 atoms): 33 s on one H100."]}